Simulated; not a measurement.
{"formula": "Sc2Ru3Zn", "space_group": "R-3m", "property": "orbital make-up of the electronic states", "method": {"name": "r²SCAN, with Löwdin's projections of the states", "program": "our DFT code", "known_error": "In our tests on 61 crystals, our DFT code and VASP agreed within 0.05 eV on a centre and 1 point on a share nine times in ten, but another choice of orbitals often changes a share by 10 to 60% of itself, and typically moves a centre by 0.1 eV, or by 0.3 for an early metal's d and 0.7 for a metal's p."}, "notes": ["Our DFT code projects the states on free atoms' orbitals, made orthogonal by Löwdin's method, and our own script averages over energy, so counts and shares are approximate.", "A shell's centre is the mean energy of the middle 80% of its filled states, over all its element's atoms, and its marks are the means around their 10% and 90% points. Its count includes its share of the bonds, so a formally empty shell has one too.", "In our tests against measurement (in arXiv:1505.05245 and arXiv:2007.11150), r²SCAN put the d states of Zn and Cd 1.6 to 3.2 eV too high.", "Energies are from the Fermi level, and states are counted down to −12 eV, or −17 for Sc 3d and Zn 3d. A shell may have gaps between its marks, so its centre is a mean and needn't be a level. Weight in a distant band can pull a mark far out, and the centre too.", "Densities of states are of both spins, and are converged to about 5%, except beside narrow peaks and in dips. Those at the Fermi level are averaged over about 0.1 eV, so beside a steep edge they take in its tail.", "The rest of the states lies in shells that aren't named, such as most elements' outer s, or in no orbital, as between the atoms. Most metals' empty p shells aren't projected on, so their neighbours' counts and shares take in part of that weight.", "The d shell of Sc is wide enough to take in part of the neighbours' states, so its weight in the filled states and at the Fermi level can be too high.", "The remaining notes are on the crystal's structure and ground state.", "r²SCAN can give a metal moments that are too large, or that the real one lacks, and can choose the wrong order."], "caution": "The crystal's structure or ground state is in some doubt; see the notes after the results.", "structure": {"cell": {"a": 5.201, "c": 12.475}, "sites": [["Sc", "6c", 0, 0, 0.3771], ["Ru", "9d", 0.5, 0, 0.5], ["Zn", "3a", 0, 0, 0]], "relaxed_in": "r²SCAN", "starting_structure": "a calculated one from the Alexandria database"}, "values": {"filled_shells": {"Sc 3d": {"electrons_per_atom": 1.8, "centre_eV": -2.01, "lower_mark_eV": -4.4, "upper_mark_eV": -0.4}, "Ru 4d": {"electrons_per_atom": 7.4, "centre_eV": -2.58, "lower_mark_eV": -4.5, "upper_mark_eV": -0.7}, "Zn 3d": {"electrons_per_atom": 9.9, "centre_eV": -7.41, "lower_mark_eV": -7.6, "upper_mark_eV": -7.0}}, "states_at_the_fermi_level_per_eV_per_atom": 0.61, "mean_states_per_eV_per_atom_in_ranges_from_the_fermi_level": {"−1.5 to 0 eV": 0.86, "−0.3 to 0 eV": 0.8, "0 to 0.3 eV": 0.59, "0 to 1.5 eV": 0.84}, "shares_at_the_fermi_level_percent": {"Ru 4d": 55, "Sc 3d": 28, "Zn 3d": 1, "the rest": 16}, "states_at_the_fermi_level_per_eV_per_atom_of_its_element": {"Sc 3d": 0.51, "Ru 4d": 0.68, "Zn 3d": 0.024}}, "ground_state": {"method": "r²SCAN", "program": "our DFT code", "energy_above_hull_meV_per_atom": 60, "magnetic_order": "ferromagnetic"}, "notes_on_the_results": {"notes": ["Within 1.5 eV of the Fermi level the density of states, per eV and atom and averaged over about 0.1 eV, is highest (1.16) at +0.85 eV. Within 1.5 eV of the Fermi level it is lowest (0.57) at +0.10 eV.", "The remaining notes are on the crystal's structure and ground state.", "The ground state leaves out spin–orbit coupling, which is strong on Ru, and can change or remove the moments, and with them the order and any gap."]}, "run_times": {"this_property": ["Our DFT code, r²SCAN single point with density of states (6 atoms, 9×9×9 k-mesh, 16×16×16 k-mesh for the density of states, spin-polarised): 64 s on 16 vCPUs (Intel Xeon)."]}}